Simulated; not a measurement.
{"formula": "KYBeF6", "space_group": "P2_1/m", "property": "band gap under pressure", "method": {"name": "r²SCAN, from cells of slightly less and more volume with the shape and atoms relaxed, at 0 K", "program": "dft", "known_error": "In our tests of r²SCAN on nine mostly stiff crystals without moments, the gap's dE/d ln V was on average 1.0 eV from the measured one and its dE/dP 7 meV per GPa, though a soft crystal's error per GPa can be many times that."}, "notes": ["The remaining notes are on the crystal's structure and ground state.", "The gap of a halide in r²SCAN is typically 25 to 35% too narrow, by our tests."], "caution": "Some of these results are doubtful; see the notes after them.", "structure": {"cell": {"a": 6.309, "b": 5.821, "c": 6.959, "beta": 112.8}, "sites": [["K", "2e", 0.0693, 0.25, 0.2073], ["Y", "2e", 0.3862, 0.25, 0.8203], ["Be", "2e", 0.7661, 0.25, 0.535], ["F", "2e", 0.5486, 0.25, 0.5815], ["F", "2e", 0.9845, 0.25, 0.7409], ["F", "4f", 0.2279, 0.5365, 0.5962], ["F", "4f", 0.319, 0.5019, 0.038]], "relaxed_in": "r²SCAN", "starting_structure": "a calculated one from the Materials Project"}, "values": {"gap_slope_with_pressure_meV_per_GPa": null, "gap_slope_with_log_volume_eV": null, "least_direct_gap_slope_with_log_volume_eV": null, "hydrostatic_bulk_modulus_GPa": 48.6}, "ground_state": {"method": "r²SCAN", "program": "dft", "energy_above_hull_meV_per_atom": 0, "band_gap_eV": 8.4, "magnetic_order": "none"}, "notes_on_the_results": {"notes": ["With 2% less and more volume (steps of 0.02 in ln V), and the shape and atoms relaxed, the pressure changes by +1.03 and −0.92 GPa, which is a bulk modulus of 48.6 GPa. Each 1% of volume changes a by 0.43%, b by 0.04% and c by 0.56%, and the angles too.", "The r²SCAN gap changes by +63 meV when squeezed and by −72 meV when stretched. Those make no single slope. The squeezed side alone gives a dE/d ln V of −3.15 eV and the stretched side −3.62, and neither counts as a result.", "The least direct gap changes by +82 meV when squeezed and by −94 meV when stretched. Those make no single slope. The squeezed side alone gives a dE/d ln V of −4.11 eV and the stretched side −4.69, and neither counts as a result."]}, "run_times": {"this_property": ["r²SCAN relaxation in a fixed cell, 7 runs (18 atoms, 160 k-points): from 15 s (2 steps) to 25 s (5 steps) on 16 vCPUs (Intel Xeon), summing to 2.0 min.", "r²SCAN single point with band energies, 3 runs (18 atoms): from 7 s (36 k-points, bands at 59 k-points) to 11 s (40 k-points, bands at 75 k-points) on 16 vCPUs (Intel Xeon), summing to 27 s.", "Together these used 40 vCPU-minutes."]}}